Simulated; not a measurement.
{"formula": "GaS", "space_group": "P6_3/mmc", "property": "relaxed structure and ground state", "method": {"name": "rev-vdW-DF2", "program": "VASP 6.6.1", "in_general": "The crystal is relaxed with density functional theory in VASP, a plane-wave PAW code, using rev-vdW-DF2, a nonlocal van der Waals functional, with spin. DFT starts from a learned potential's guess (PET-MAD or PET-OMat) where that lies near the starting structure, and from the starting structure too where the guess goes far. A few collinear magnetic orders are tried wherever a moment survives, and the relaxation keeps the starting symmetry unless such an order lowers it. All this is at 0 K, for perfectly ordered crystals, without zero-point energy, spin–orbit coupling or a Hubbard U. VASP gives the energies, forces and stresses, and our own optimiser moves the atoms and the cell, with the stress corrected for the finite cutoff."}, "structure": {"cell": {"a": 3.611, "c": 15.579}, "sites": [["Ga", "4f", "1/3", "2/3", 0.1711], ["S", "4f", "1/3", "2/3", 0.6011]], "relaxed_in": "rev-vdW-DF2", "starting_structure": "a measured one from the Crystallography Open Database", "before_relaxation": {"space_group": "P6_3/mmc", "cell": {"a": 3.585, "c": 15.5}, "sites": [["Ga", "4f", "1/3", "2/3", 0.17], ["S", "4f", "1/3", "2/3", 0.6]]}}, "values": {"volume_Å3_per_atom": 21.99, "density_g_per_cm3": 3.84, "formation_energy_eV_per_atom": -0.68, "band_gap_eV": 1.49, "least_direct_gap_eV": 1.49, "magnetic_order": "none"}, "measured": ["Measured at an unlisted temperature: a = 3.585 Å and c = 15.500 Å (Wyckoff, Crystal Structures, volume 1, 1963; COD 9008966). The relaxed volume is 2.0% larger. In the measured cell, the relaxed fractional coordinates put every atom within 0.02 Å of its measured place."], "notes_on_the_results": {"notes": ["Relaxed GaS: space group P6_3/mmc, 8 atoms in the primitive cell, 21.99 Å³ per atom, 3.84 g/cm³", "Neighbours: Ga has 3 S at 2.35 Å and 1 Ga at 2.46 Å [GaS₃, with angles of 100°]. S has 3 Ga at 2.35 Å.", "The strongest bonds, judged by their lengths, form layers, and the shortest contact between those is S–S at 3.78 Å.", "Formation energy: −0.680 eV per atom, from α-Ga (space group Cmce) and orthorhombic S₈ (space group Fddd).", "Magnetism: no moments survive from a start with parallel spins.", "Band gap (rev-vdW-DF2): 1.49 eV, direct, at Γ."]}, "run_times": {"this_calculation": ["VASP, rev-vdW-DF2 single point (8 atoms, 50 k-points, spin-polarised, light settings): 33 s on 16 vCPUs (AMD EPYC).", "The learned potential PET-OMat, finite-difference Hessian to precondition DFT's relaxation, 2 runs (8 atoms): 9 to 10 s each on 4 vCPUs (AMD EPYC).", "VASP, rev-vdW-DF2 relaxation, 2 runs (8 atoms): 94 s (128 k-points, 3 steps) and 2.3 min (50 k-points, 5 steps) on 16 vCPUs (AMD EPYC).", "VASP, rev-vdW-DF2 single point with band energies (8 atoms, 98 k-points, bands at 55 k-points): 41 s on 16 vCPUs (AMD EPYC).", "Together these used 83 vCPU-minutes."]}}